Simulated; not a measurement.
{"formula": "Pt2Ga2O7", "space_group": "Fd-3m", "property": "refractive index and optical absorption", "method": {"name": "r²SCAN by independent particles, moved to HSE06's gap, without excitons, local fields, phonons or spin–orbit coupling", "program": "dft", "known_error": "In our tests on 54 crystals with direct gaps over 1.2 eV, it missed the refractive index measured below the gap by 3% on average, while Abbe numbers were about a quarter too high, and absorption near the edge was often only half the measured."}, "notes": ["If p, d or f levels of Pt form a band edge, spin–orbit coupling mixes them, which can brighten a weak or forbidden transition, though not one that parity forbids.", "If this gap lies between the filled and the empty d levels of Pt, excitations within that shell can absorb light far below it.", "The onsets share the error of HSE06's gap. We have no test on such crystals, and in our tests on nine compounds of Pd, Pt or Ir without moments, none an oxide, fluoride or chloride, HSE06 missed the measured gap by 0.3 eV on average, either way.", "The remaining notes are on the crystal's structure and ground state.", "In our tests on compounds of Rh, Ir, Pd, Pt or Au with oxygen or a halogen, the gap in r²SCAN was typically 30 to 50% narrower than HSE06's, which may itself be too wide."], "caution": "Some of these results are doubtful; see the notes after them.", "structure": {"origin_choice": 2, "cell": {"a": 9.664}, "sites": [["Pt", "16c", 0, 0, 0], ["Ga", "16d", 0.5, 0.5, 0.5], ["O", "8b", 0.375, 0.375, 0.375], ["O", "48f", 0.3523, 0.125, 0.125]], "relaxed_in": "r²SCAN", "starting_structure": "a calculated one from the Alexandria database"}, "values": {"refractive_index_at_long_wavelengths": 2.5, "electronic_permittivity": 6.25, "refractive_index_at_589_nm": 2.6, "abbe_number": 21, "onset_of_direct_absorption_at_1_per_μm_eV": 4.41, "onset_above_band_gap_eV": 0.04, "onset_of_direct_absorption_at_10_per_μm_eV": 4.65, "direct_absorption_at_589_nm_per_μm": 0, "efficiency_of_an_ideal_solar_cell_0.5_μm_thick_by_direct_absorption_percent": 0.0}, "ground_state": {"method": "r²SCAN", "program": "dft", "energy_above_hull_meV_per_atom": 107, "magnetic_order": "none"}, "notes_on_the_results": {"notes": ["Every transition is moved up by 1.13 eV, which makes the least direct gap 4.38 eV, as in HSE06. That is also its band gap.", "The transition across r²SCAN's least direct gap, at Γ, is forbidden or nearly so: its Kane energy 2|p|²/m is under 0.01 eV. The first transition at that point whose mean Kane energy is 1 eV or more lies 0.92 eV higher.", "Up to 11 eV, the mean ε₂, smoothed by 0.1 eV, has peaks of 13 at 6.2 eV and 3.5 at 9.4 eV.", "Spin–orbit coupling, which is left out, narrows the least direct gap by 0.13 eV, and may move the onsets by as much."]}, "run_times": {"this_property": ["HSE06 single point with band energies (22 atoms, 3×3×3 k-mesh, bands at 3 k-points): 15 s on 16 vCPUs (AMD EPYC).", "r²SCAN single point with independent-particle optics (22 atoms, 4×4×4 k-mesh, 179 bands, k·p interpolation between the k-points): 53 s on 4 vCPUs (AMD EPYC).", "r²SCAN single point with independent-particle optics (22 atoms, 4×4×4 k-mesh, 1 k-point for the optics, 52 empty bands): 15 s on 4 vCPUs (AMD EPYC).", "Together these used 8.5 vCPU-minutes."]}}